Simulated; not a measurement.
{"what": "Modifying a surface, as before an etch: added H, on bare VN(100)", "coverage": "4 H atoms in the cell, which is 6.0 per nm², or 1/2 for each (1×1) cell of the unreconstructed face", "series": "The coverage changes, through 1, 2, 4, 6, 8, 12 and 16 in the cell.", "method": "Plane-wave PAW DFT in our DFT code, with a smooth cutoff centred on 570 eV, a shifted 4×4 mesh, a dipole correction, and Gaussian smearing of 0.2 eV, extrapolated to zero. Slabs and gases were relaxed in r²SCAN+rVV10. RPBE and rev-vdW-DF2 are single points on the r²SCAN+rVV10 structures and lattice, and of those only rev-vdW-DF2 has dispersion. The cell keeps the untreated lattice, so a modified layer can be strained. Energies have no zero-point, thermal or spin–orbit terms, and none is a barrier. Each slab's energy had a search for lower electronic states, spin-polarised ones included. Each gas is the lowest of a few shapes, in each functional's own lowest spin, which needn't be the measured ground state.", "starting_surface": "V₃₂N₃₂, over 67.0 Å². The slab was cut from the bulk crystal, with 4 atomic layers. The lowest 2 are held at the bulk's places.", "search": "Basin hopping with short anneals, on the learned potentials PET-MAD-XS and PET-MAD-S (1.6), which have no spin, tried 6,069 structures, with the added atoms on the surface, in its bonds and beneath it. From the lowest, 200 more were tried on another learned potential. The lowest structures on like materials and with other added elements were also tried here, first on a learned potential. The surface's own atoms could move, but none was added or lost. A structure didn't count if a molecule had come off (but for a hydride that hydrogen bonds hold), if two like added atoms had bonded, if one lay among the held atoms, or if it stood over 6 Å above the starting top. DFT calculated 20 of them and relaxed 8, with PET-MAD-S choosing the optimiser's steps. The lowest in this cell needn't be the real surface's form, nor one that it can reach.", "known_errors": "This surface's values haven't been checked against measurements. On elemental metals, r²SCAN+rVV10 overbound 14 measured adatoms by a mean 12% of their bonds (0.41 eV), and RPBE erred by 5%. Against nine measured enthalpies of reactions among main-group gases, the bare electronic energies were off by a mean 2% (0.16 eV) in r²SCAN+rVV10, 8% in RPBE, 5% in rev-vdW-DF2 and 2% in HSE06. Against four of tungsten's fluorides, which also lack spin–orbit coupling, r²SCAN+rVV10 overbound by a mean 7% (0.9 eV). Removal energies haven't been checked against measurements, and aren't etch rates. They can jump by several eV between coverages, with how well the hole heals. Of about 1,600 whose remaining atoms another calculation also reached, a fifth were over 10% lower with the rest in its lowest known form. RPBE's removal energies can be far below the others'. In one test each on Si, TiN and HfO₂, relaxing the slabs in RPBE at its own volume raised them by 1, 5 and 19% (up to 0.65 eV), which closed under a fifth of that difference. A second search, twice as hard and from another seed, ended over 0.05 eV a cell above or below the first in 3 of 78 plain overlayers, and in 33 of 76 rebuilt layers. Those 33 differed by a median 3% of the mean reaction energy (0.04 eV), and four by over 10%. On the same structures and one k-point, VASP differed from our DFT code by a mean 0.7% in both 173 reaction energies (0.01 eV) and 100 removal energies (0.03 eV). Lower structures can still have been missed. A rebuilt layer's shift of levels depends on the structure that its search ended in, which all the methods share. In 76 such layers a second search moved it by a mean 22% (0.24 eV) in r²SCAN+rVV10, and by up to 2 eV, with a change of sign. It moved 78 plain overlayers' shifts by a mean 4%, and seven of those by 0.05 to 0.5 eV. ", "doubts": ["Some of these results are doubtful; see the notes after them."], "lowest_structure_in_r²SCAN+rVV10": "Back bonds broken in the cell: 4. Added atoms that lie beneath a neighbour, other than H on N, O or a halogen: 0. Formed, and still on the surface: 1 NH₃ (1 bonded to an atom of the surface).", "reaction_energies_eV (negative is downhill)": [{"reaction": "1/2 H₂(g) → H(surface)", "mean_from_the_starting_surface": {"r²SCAN+rVV10": -0.09, "RPBE": -0.05, "rev-vdW-DF2": -0.08}, "methods_on_its_sign": "they agree", "mean_from_2_to_4_in_the_cell": {"r²SCAN+rVV10": -0.37, "RPBE": -0.49, "rev-vdW-DF2": -0.44}}, {"reaction": "H(g) → H(surface)", "mean_from_the_starting_surface": {"r²SCAN+rVV10": -2.43, "RPBE": -2.34, "rev-vdW-DF2": -2.51}, "methods_on_its_sign": "they agree"}], "taking_off_an_atom": {"about": "The energy to take one atom of the surface into the gas, alone or with ligands from within 5 Å. PET-MAD-S ranked up to 12 unlike atoms that have enough within that reach, mostly with only their own and the nearest others, and DFT relaxed what the easiest of those left behind. That had no further search, so each value is an upper bound on its reaction's energy in this cell. A lone atom was taken from a modified site. Bonds and moves are net changes, since a like atom can drop into the hole. Only these products were tried.", "from_this_surface": [{"leaves_as": "V(g)", "its_unpaired_electrons_in_r²SCAN+rVV10": 5, "energy_eV": {"r²SCAN+rVV10": 6.86, "RPBE": 6.31, "rev-vdW-DF2": 7.48}, "methods_on_the_sign": "they agree", "bonds_cut": {"V–N": 5, "V–H": 1}, "net_bonds_gained_by_the_rest": {"V–N": 1}, "atoms_tried": 3, "largest_move_of_the_rest_Å": 3.15, "doubts": ["Some of these results are doubtful; see the notes after them."], "notes_on_the_results": {"doubts": ["It's magnetic in r²SCAN+rVV10 (34.4 μB over all atoms) but hardly or not at all in rev-vdW-DF2, so that may be r²SCAN's known excess of magnetism.", "In r²SCAN+rVV10 the program warned of: unconfirmed state.", "In RPBE the program warned of: unconfirmed state.", "In rev-vdW-DF2 the program warned of: unconfirmed state."]}}, {"leaves_as": "NH₃(g)", "its_unpaired_electrons_in_r²SCAN+rVV10": 0, "energy_eV": {"r²SCAN+rVV10": 1.07, "RPBE": 0.31, "rev-vdW-DF2": 0.79}, "methods_on_the_sign": "they agree", "bonds_cut": {"V–N": 1}, "its_ligands": "It had 3 of its 3 ligands already.", "atoms_tried": 8, "largest_move_of_the_rest_Å": 0.12, "doubts": ["Some of these results are doubtful; see the notes after them."], "notes_on_the_results": {"doubts": ["It's magnetic in r²SCAN+rVV10 (36.3 μB over all atoms) but hardly or not at all in rev-vdW-DF2, so that may be r²SCAN's known excess of magnetism.", "In r²SCAN+rVV10 the program warned of: unconfirmed state.", "In RPBE the program warned of: unconfirmed state.", "In rev-vdW-DF2 the program warned of: unconfirmed state."]}}], "from_the_starting_surface": [{"leaves_as": "V(g)", "its_unpaired_electrons_in_r²SCAN+rVV10": 5, "energy_eV": {"r²SCAN+rVV10": 7.63, "RPBE": 6.79, "rev-vdW-DF2": 8.02}, "methods_on_the_sign": "they agree", "bonds_cut": {"V–N": 5}, "atoms_tried": 1, "largest_move_of_the_rest_Å": 0.19, "doubts": ["Some of these results are doubtful; see the notes after them."], "with_the_rest_in_its_lowest_known_form": {"about": "Another calculation reached a lower structure of the remaining atoms, by taking VBr₄ off the surface with added Br (4 in the cell). Getting there from this one may take several hops, which weren't calculated, or only another order of the spins.", "energy_eV": {"r²SCAN+rVV10": 7.47, "RPBE": 6.84, "rev-vdW-DF2": 8.05}, "doubts": ["Some of these results are doubtful; see the notes after them."], "notes_on_the_results": {"doubts": ["It's magnetic in r²SCAN+rVV10 (34.9 μB over all atoms) but hardly or not at all in rev-vdW-DF2, so that may be r²SCAN's known excess of magnetism.", "In r²SCAN+rVV10 the program warned of: unconfirmed state.", "In RPBE the program warned of: unconfirmed state.", "In rev-vdW-DF2 the program warned of: unconfirmed state."]}}, "notes_on_the_results": {"doubts": ["It's magnetic in r²SCAN+rVV10 (34.2 μB over all atoms) but hardly or not at all in rev-vdW-DF2, so that may be r²SCAN's known excess of magnetism.", "In r²SCAN+rVV10 the program warned of: unconfirmed state.", "In RPBE the program warned of: unconfirmed state.", "In rev-vdW-DF2 the program warned of: unconfirmed state."]}}]}, "the_modified_layer": {"about": "All in r²SCAN+rVV10, as means over each group. For the surface's own atoms, two numbers are the values before and after the modification. Bonds are judged by distance. A back bond joins two of the starting surface's atoms, other than H and terminal groups, and counts as broken once it's 25% longer or another atom has gone into it. ICOHP (more negative for a stronger covalent bond, and not a bond energy) and the bond order ICOBI come from our DFT code's own, still provisional projection, and compare only between bonds of the same elements. Bader's charges are left out where their basins are in doubt. Löwdin's depend on the projection, and show only trends.", "added_atoms": [{"atoms": "3 H, bonded to 1 N", "height_over_those_Å": 0.36, "Bader_charge_e": 0.39, "Löwdin_charge_e": 0.34, "H–N": {"length_Å": 1.015, "ICOHP_eV": -8.78, "ICOBI": 0.86}}, {"atoms": "1 H, bonded to 5 V", "height_over_those_Å": 0.37, "Bader_charge_e": -0.7, "Löwdin_charge_e": -0.33, "H–V": {"length_Å": 2.144, "range_Å": [2.0, 2.22], "ICOHP_eV": -1.02, "ICOBI": 0.15}}], "lowest_and_highest_added_atom_over_the_starting_top_Å": [-0.23, 2.47], "mean_distance_to_the_nearest_like_added_atom_Å": {"H": 2.03}, "the_surface's_atoms": [{"atoms": "1 lifted N, bonded to 3 H of the added atoms", "rise_Å": 2.1, "Bader_charge_e": [-1.64, -1.11], "change_of_Löwdin_charge_e": 0.2, "back_bonds_an_atom": {"before": 5.0, "kept": 1.0, "broken": 4.0}, "kept_back_bonds": {"to": "V", "length_Å": [2.056, 2.19], "ICOHP_eV": [-3.39, -2.57], "ICOBI": [0.525, 0.348]}}, {"atoms": "5 V, bonded to 1 H of the added atoms", "rise_Å": -0.01, "Bader_charge_e": [1.69, 1.58], "change_of_Löwdin_charge_e": -0.11, "size_of_the_Hirshfeld_moment_μB": [1.01, 1.09], "back_bonds_an_atom": {"before": 5.2, "kept": 4.4, "broken": 0.8}, "kept_back_bonds": {"to": "N", "length_Å": [2.039, 2.016], "ICOHP_eV": [-3.43, -3.65], "ICOBI": [0.535, 0.565]}}], "broken_back_bonds_in_the_cell": 4, "the_cell's_net_and_summed_absolute_moments_μB": {"before": [5.45, 36.8], "after": [5.07, 37.2], "note": "19.3 of that last sum lies on the held atoms at the slab's back, and not in the modified layer."}}, "levels_eV": {"work_function_before_and_after": {"r²SCAN+rVV10": [3.64, 2.47], "RPBE": [3.5, 2.39], "rev-vdW-DF2": [4.04, 2.89]}, "its_change": {"r²SCAN+rVV10": -1.18, "RPBE": -1.11, "rev-vdW-DF2": -1.15}}, "other_structures": {"others_that_r²SCAN+rVV10_relaxed_to_within_0.01_to_0.2_eV_a_cell": 1, "some_with_other_sites_or_bonds (which needn't be the next lowest)": [{"r²SCAN+rVV10_energy_above_this_one_eV_a_cell": 1.01, "added_atoms": "2 H bonded to 1 N; 2 H bonded to 1 V. Broken bonds of the surface's own: 0."}]}, "structure": {"about": "Relaxed in r²SCAN+rVV10, in Cartesian Å, and without its 32 deepest atoms.", "cell": [[8.183, 0.0, 0.0], [0.0, 8.183, 0.0], [0.0, 0.0, 26.0]], "added": ["H 2.97 1.98 10.81", "H 1.50 1.26 10.81", "H 1.62 2.91 10.80", "H 8.13 2.05 8.11"], "others": ["N 2.03 2.05 10.45", "N 8.18 6.14 8.39", "N 4.09 6.14 8.38", "N 6.18 0.02 8.36", "N 6.18 4.07 8.36", "N 4.10 2.05 8.35", "N 2.01 8.18 8.34", "N 2.01 4.09 8.34", "V 2.17 2.04 8.26", "V 6.11 6.14 8.17", "V 4.11 8.16 8.14", "V 4.11 4.12 8.14", "V 6.05 2.05 8.12", "V 8.18 4.25 8.11", "V 8.18 8.02 8.11", "V 2.04 6.14 8.10", "V 2.05 0.04 6.22", "V 2.05 4.05 6.22", "N 6.14 2.05 6.21", "N 2.05 6.14 6.21", "V 6.14 4.09 6.20", "V 6.14 8.18 6.19", "V 4.10 6.14 6.19", "N 4.09 8.18 6.19", "N 4.09 4.09 6.19", "V 4.05 2.05 6.19", "N 0.00 4.09 6.18", "N 0.00 8.18 6.18", "N 6.13 6.14 6.18", "V 8.17 6.14 6.17", "N 2.05 2.05 6.16", "V 0.02 2.05 6.11"]}, "notes_on_the_results": {"doubts": ["It's magnetic in r²SCAN+rVV10 (37.2 μB over all atoms) but hardly or not at all in rev-vdW-DF2, so that may be r²SCAN's known excess of magnetism.", "In r²SCAN+rVV10 the program warned of: unconfirmed state.", "In RPBE the program warned of: unconfirmed state.", "In rev-vdW-DF2 the program warned of: unconfirmed state.", "Of the starting surface: It's magnetic in r²SCAN+rVV10 (36.8 μB over all atoms) but hardly or not at all in rev-vdW-DF2, so that may be r²SCAN's known excess of magnetism.", "Of the starting surface: In r²SCAN+rVV10 the program warned of: unconfirmed state.", "Of the starting surface: In RPBE the program warned of: unconfirmed state.", "Of the starting surface: In rev-vdW-DF2 the program warned of: unconfirmed state."]}, "run_times": ["r²SCAN+rVV10 relaxation of the starting surface in our DFT code, with other functionals' single points (64 atoms): 5,488 s on 16 vCPUs (AMD EPYC).", "r²SCAN+rVV10 relaxations of a gas in our DFT code, with other functionals' single points, 4 runs (1 to 4 atoms): 29 to 1,033 s each on 8 vCPUs (AMD EPYC).", "relaxations with the treatment undone, on the learned potential PET-MAD-S (1.6): 45 s on 32 vCPUs (AMD EPYC 9755).", "r²SCAN+rVV10 relaxations of the surfaces that products leave behind, in our DFT code, with other functionals' single points, 2 runs (63 to 67 atoms): 2,286 to 8,314 s each on 32 vCPUs (AMD EPYC, AMD EPYC 9755).", "basin hopping on the learned potentials PET-MAD-XS and PET-MAD-S (1.6), 2 runs (68 atoms): 532 to 688 s each on 16 vCPUs (AMD EPYC, Intel Xeon).", "random changes to structures, with no calculation: 6 s on 4 vCPUs (AMD EPYC).", "relaxations with a learned potential, and not DFT, 3 runs (68 atoms): 1 to 23 s each on one shared H100.", "r²SCAN+rVV10 relaxations of a coverage's candidates in our DFT code, with other functionals' single points (68 atoms): 13,714 s on 32 vCPUs (AMD EPYC)."]}